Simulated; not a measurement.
{"formula": "Sr2NiPt4Ge3", "space_group": "P-4m2", "property": "relaxed structure and formation energy", "method": {"name": "r²SCAN", "program": "our DFT code", "known_error": "On magnetic metals in our tests, it missed measured formation enthalpies by 0.08 eV per atom and volumes by 2% on average. Its competing phases and elements may have used any of our builds. Put on one zero, their energies agreed within 0.13 meV per atom in nine of ten, but about one magnetic run in fifty ended in another state."}, "notes": ["A learned potential took the relaxation's first steps, and DFT finished it. No distortion of lower symmetry was looked for, except any that an order of spins or orbitals brings, so the crystal may be unstable against one.", "The values with spin–orbit coupling rest on a further run, with no atom moved and the spins started along c. All the others leave it out. In our tests on six compounds, our DFT code and VASP differed by 0.01 eV per atom on average in the coupling's effect on the formation energy.", "The hull is built from a list of measured and predicted phases of these elements, in the same method. Most of those were relaxed by a learned potential and then loosely by DFT, which in a few left the potential's cell as it was.", "In our tests the cohesive energies of 22 transition metals missed by 0.4 eV per atom on average, and a compound carries its elements' errors in proportion.", "The states at the Fermi level are averaged over about 0.1 eV.", "A label such as Pt1 counts that element's sites, in the structure's order.", "The formation energy is relative to fcc Sr (ferromagnetic in r²SCAN, unlike the real metal; the moments lower that metal by about 8 meV per Sr atom), ferromagnetic fcc Ni, fcc Pt and diamond Ge.", "Our list of phases has no other structure of this formula, so none was compared.", "r²SCAN can give a metal moments that are too large, or that the real one lacks, and can choose the wrong order."], "caution": "Some of these results are doubtful; see the notes after them.", "values": {"formation_energy_eV_per_atom": -0.745, "energy_above_hull_meV_per_atom": 48, "cohesive_energy_eV_per_atom": 5.01, "band_gap_eV": 0.0, "states_at_fermi_level_per_eV_per_atom": 0.52, "unenhanced_sommerfeld_coefficient_mJ_per_K2_per_mol_of_atoms": 1.23, "density_g_per_cm3": 10.67, "volume_Å3_per_atom": 19.18, "magnetic_order": "antiferromagnetic", "kind_of_order_is_decided_in_this_method": true, "net_moment_μB_per_formula_unit": 0.0, "formation_energy_with_spin_orbit_eV_per_atom": -0.724, "band_gap_with_spin_orbit_eV": 0.0, "states_at_fermi_level_with_spin_orbit_per_eV_per_atom": 0.54, "dimensions_of_bonding": 3, "is_polar": false, "nearest_neighbours_Å": {"Pt–Ge": 2.49, "Ni–Pt": 2.52, "Sr–Ni": 3.29}, "neighbours": {"Sr": "2 Ni at 3.29 Å, 6 Ge (2 at 3.29 and 4 at 3.34 Å) and 8 Pt (4 at 3.30 and 4 at 3.40 Å) [1 more Ge at 3.92 Å]", "Ni": "4 Pt at 2.52 Å, 4 Ge at 3.07 Å and 4 Sr at 3.29 Å", "Pt1 and Pt2": "4 Ge at 2.54 Å, 4 Pt at 3.07 Å and 4 Sr at 3.40 Å", "Pt3": "3 Ge (1 at 2.49 and 2 at 2.52 Å), 2 Ni at 2.52 Å and 4 Sr at 3.30 Å", "Ge1": "4 Pt at 2.52 Å, 4 Ni at 3.07 Å and 4 Sr at 3.29 Å", "Ge2": "5 Pt (1 at 2.49 and 4 at 2.54 Å) and 4 Sr at 3.34 Å [1 more Sr at 3.92 Å]"}, "lowest_mixture_of_other_formulas": [{"formula": "SrPt2Ge2", "space_group": "P2_1/c", "share_of_atoms": 0.667, "formation_energy_eV_per_atom": -0.858, "structure_is_by_analogy": true}, {"formula": "SrPt2", "space_group": "Fd-3m", "share_of_atoms": 0.2, "formation_energy_eV_per_atom": -0.946, "structure_is_from": "the Materials Project"}, {"formula": "Ni3Ge", "space_group": "Pm-3m", "share_of_atoms": 0.133, "formation_energy_eV_per_atom": -0.244, "structure_is_from": "the Materials Project"}], "energy_above_that_mixture_meV_per_atom": 48}, "structure": {"cell": {"a": 4.347, "c": 10.149}, "sites": [["Sr", "2g", 0, 0.5, 0.2429], ["Ni", "1a", 0, 0, 0], ["Pt", "1c", 0.5, 0.5, 0.5], ["Pt", "1d", 0, 0, 0.5], ["Pt", "2g", 0, 0.5, 0.8744], ["Ge", "1b", 0.5, 0.5, 0], ["Ge", "2g", 0, 0.5, 0.6295]], "relaxed_in": "r²SCAN", "before_relaxation": {"source": "a calculated one from the Alexandria database", "space_group": "P-4m2", "cell": {"a": 4.389, "c": 10.22}, "sites": [["Sr", "2g", 0, 0.5, 0.242], ["Ni", "1a", 0, 0, 0], ["Pt", "1c", 0.5, 0.5, 0.5], ["Pt", "1d", 0, 0, 0.5], ["Pt", "2g", 0, 0.5, 0.8729], ["Ge", "1b", 0.5, 0.5, 0], ["Ge", "2g", 0, 0.5, 0.6288]]}}, "notes_on_the_results": {"notes": ["In its magnetic order, a distortion shifts atoms by up to 0.03 Å, which is averaged out in the structure that is given."]}, "run_times": {"relaxation_and_ground_state": ["The learned potential PET-OMat, first guess at the structure, which DFT may not use (10 atoms): 14 s on 4 vCPUs (AMD EPYC).", "Our DFT code, r²SCAN single point, 6 runs (10 atoms): from 12 s (192 k-points, light settings) to 28 s (200 k-points, spin-polarised, light settings) on 4 vCPUs (AMD EPYC), summing to 2.4 min.", "Our DFT code, r²SCAN single point, 10 runs (spin-polarised): from 17 s (20 atoms, 98 k-points, light settings) to 82 s (40 atoms, 50 k-points, light settings) on 16 vCPUs (AMD EPYC), summing to 7.5 min.", "Our DFT code, r²SCAN relaxation, 3 runs (spin-polarised): from 26 s (10 atoms, 196 k-points, 6 steps) to 53 s (20 atoms, 112 k-points, 4 steps) on 16 vCPUs (AMD EPYC), summing to 2.2 min.", "Our DFT code, r²SCAN single point, 2 runs (20 atoms, spin-polarised, light settings): 1.7 min (100 k-points) and 2.5 min (96 k-points) on 16 vCPUs (AMD EPYC).", "Our DFT code, r²SCAN single point with band energies (20 atoms, 256 k-points, bands at 113 k-points, spin-polarised): 2.6 min on 16 vCPUs (AMD EPYC).", "Our DFT code, r²SCAN single point with density of states (20 atoms, 60 k-points, 480-point k-mesh for the density of states, spin-polarised): 63 s on 16 vCPUs (AMD EPYC).", "Our DFT code, r²SCAN+SOC single point with density of states (20 atoms, 60 k-points, 480-point k-mesh for the density of states): 80 s on 16 vCPUs (AMD EPYC).", "Together these used 5.2 vCPU-hours."]}}